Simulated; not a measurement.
{"formula": "Zr6FeAl2", "space_group": "P-62m", "property": "core-level shift in X-ray photoemission", "of": {"line": "Al 2p", "reference": "aluminium, in space group 225"}, "method": {"name": "r²SCAN without spin–orbit coupling, with a core electron lifted to the Fermi level on one atom in a supercell of 72 atoms, and the valence electrons relaxed (ΔSCF). Our own script subtracts the reference crystal's result", "program": "VASP 6.6.1", "known_error": "Our only tests on magnets were ten lines of Fe, Co, Ni, NiO, Co₃Sn₂S₂, CuBi₂O₄ and VN (to which r²SCAN gives moments), of which divalent Cu's lay 1.5 eV below the measured one, and the others from 0.7 below to 0.4 above, while in ionic oxides without moments most lines were about 1 eV too high."}, "notes": ["The spins were started in the crystal's antiferromagnetic order. The reference, aluminium, is calculated with no moments allowed, so any shift includes what the moments themselves do.", "A positive shift is a higher binding energy than the reference's. The initial-state part is from the level's depth in the ground state, and the screening part is positive where the hole is screened less well than in the reference. Satellites, vibrations and surfaces are left out.", "The level's depth is from the crystal's own cell, and the screening part from two runs of the supercell with the same settings, with the hole and without. There the hole's atom is a species of its own, and the others may have softer PAW files.", "The reference was calculated at its measured structure.", "The remaining notes are on the crystal's structure and ground state.", "r²SCAN puts the magnetic metals Cr, Fe and Co too low in energy beside many of their compounds, so one that has been made can seem unstable, most of all where that element is among its competing phases.", "A non-collinear magnetic order, of which none was calculated, may be lower.", "r²SCAN can give a metal moments that are too large, or that the real one lacks, and can choose the wrong order."], "values": {"binding_energy_from_the_fermi_level_eV": 71.24, "binding_energy_shift_eV": -1.46, "initial_state_part_eV": -1.53, "screening_part_eV": 0.07, "counted_from": "the Fermi level", "reference_counted_from": "the Fermi level"}, "structure": {"cell": {"a": 7.952, "c": 3.332}, "sites": [["Zr", "3f", 0.3975, 0, 0], ["Zr", "3g", 0.7493, 0, 0.5], ["Fe", "1a", 0, 0, 0], ["Al", "2d", "1/3", "2/3", 0.5]], "relaxed_in": "r²SCAN", "starting_structure": "a measured one from the Crystallography Open Database"}, "ground_state": {"method": "r²SCAN", "program": "our DFT code", "energy_above_hull_meV_per_atom": 40, "magnetic_order": "antiferromagnetic"}, "run_times": {"this_property": ["VASP, r²SCAN ground state with its core levels, 2 runs: 12 s (1 atom, 23×23×23 k-mesh) and 2.5 h (18 atoms, 240 k-points, spin-polarised) on 16 vCPUs (AMD EPYC).", "VASP, r²SCAN ΔSCF core-level binding energy from a ground state and a core-hole run, 2 runs: 77 s (27 atoms, 4×4×4 k-mesh) and 53 min (72 atoms, 16 k-points, spin-polarised) on 16 vCPUs (AMD EPYC).", "Together these used 55 vCPU-hours.", "Its runs, timed or not, include those on its reference."]}}